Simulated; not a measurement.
{"formula": "BiZn2VO6", "space_group": "P-1", "property": "point defect", "of": {"defect": "Zn on Bi's site"}, "method": {"name": "HSE06 supercell at one k-point, with the atoms held where r²SCAN left them after a search in PBEsol, and corrected for its size", "program": "VASP 6.6.1, with our DFT code for the band gap and the permittivities, and pydefect 0.10.1 for the correction", "known_error": "This sort of defect wasn't checked systematically, but donors' levels deeper than 0.1 eV were 0.3 eV from measured ones on average, and anion vacancies' 0.5 eV; it binds localised holes less deeply than our study in r²SCAN, by up to 2 eV in the widest gaps."}, "notes": ["Charges from +1 to −1 were calculated, in a supercell of 80 atoms whose images lie 10.5 Å apart. There, at one mean-value k-point, away from Γ, VASP relaxed ten defect structures with PBEsol, and then, with r²SCAN, the best at each charge that the defect held. A relaxation stops, often at its first step in the second functional, once it is predicted to gain under 4 meV more in the first or 8 meV in the second, and that gain is counted. One that runs out of steps may have up to 50 meV left. The size correction (after Kumagai and Oba) uses a static permittivity of 12.7 to 18.4 by axis.", "This Zn has no valence electron left to give once the defect's charge is −1, so at +1 the further holes are on the host's atoms. Only the nearest neighbours are listed, so longer bonds may be left out."], "caution": "Some of these results are doubtful; see the notes after them.", "values": {"host_band_gap_eV": 4.05, "stable_charges": [1, 0, -1], "transition_levels": [{"charges": "+1/0", "above_valence_band_eV": 0.77, "below_conduction_band_eV": 3.28}, {"charges": "0/-1", "above_valence_band_eV": 1.01, "below_conduction_band_eV": 3.04}]}, "structure": {"cell": {"a": 5.725, "b": 6.863, "c": 6.897, "alpha": 80.32, "beta": 79.11, "gamma": 80.56}, "sites": [["Bi", "2i", 0.2157, 0.2963, 0.2147], ["Zn", "2i", 0.2762, 0.9082, 0.5885], ["Zn", "2i", 0.2792, 0.3876, 0.6719], ["V", "2i", 0.2284, 0.8052, 0.1148], ["O", "2i", 0.009, 0.3131, 0.8941], ["O", "2i", 0.135, 0.6605, 0.6209], ["O", "2i", 0.1393, 0.9848, 0.279], ["O", "2i", 0.3373, 0.9058, 0.8823], ["O", "2i", 0.3581, 0.1904, 0.494], ["O", "2i", 0.4448, 0.6222, 0.1944]], "relaxed_in": "r²SCAN", "starting_structure": "a calculated one from the Materials Project"}, "ground_state": {"method": "r²SCAN", "program": "our DFT code", "energy_above_hull_meV_per_atom": 3, "magnetic_order": "none"}, "notes_on_the_results": {"notes": ["VASP then ran HSE06 on four of the defect's structures and on the perfect cell, with the atoms held. Those are the states that were stable in r²SCAN or might become so, and the hybrid hasn't tested any other charge. The valence-band top is the perfect cell's highest level, moved by r²SCAN's step from its k-point to the true top, and the gap of 4.0 eV is HSE06's by our DFT code. These values leave out spin–orbit coupling, which narrows the ground state's gap by 0.03 eV.", "As the Fermi level rises through the gap, the defect's charge goes from +1 to 0, then −1. (+1/0) lies 0.77 eV above the valence-band top and 3.28 eV below the conduction-band bottom. (0/−1) lies 1.01 eV above the valence-band top and 3.04 eV below the conduction-band bottom.", "Counting from the valence-band top, the study from r²SCAN's energies, in the same gap, has (+1/0) unsettled at 0.09 eV; (0/−1) at 1.24 eV. That study's energy at a charge of 0 isn't plain r²SCAN's, whose self-interaction tends to spread a carrier. The trapped hole's energy is taken from its orbital, as calculated in the same structure without that carrier.", "At a charge of −1, it has 3 O at 1.87 to 2.01 Å, where Bi had 3 O at 2.11 to 2.21 Å, and lies 0.6 Å off the site. At a charge of 0, with one unpaired electron and 86% of the atoms' spin on one O, it has 4 O at 1.93 to 2.07 Å, where Bi had 3 O at 2.11 to 2.21 Å, and lies 0.5 Å off the site. At a charge of +1, it has 5 O at 2.03 to 2.19 Å, where Bi had 3 O at 2.11 to 2.21 Å, and lies 0.6 Å off the site, and one O atom has moved 1.0 Å off its site, and two O have formed a bond of 1.56 Å.", "At a charge of +1, HSE06 leaves a force of 0.8 eV/Å, net of any in the perfect cell, on an atom, so that state might gain up to some tenths of an eV by relaxing. With self-interaction taken out, the study in r²SCAN traps a hole 1.24 eV from the valence-band top, at a charge of 0. Methods can differ by half an eV or more on such a carrier, even on one structure.", "In the study in r²SCAN, the last hole at a charge of +1 is bound hardly more deeply, if at all, than one that traps itself in the perfect crystal, which gains 0.45 eV with its self-interaction avoided. So it may belong or pass to the host, and that charge may not be stable. In such a compound of Bi and V, HSE06's gap may be too wide as well as too narrow, and the levels' depths err with it.", "The remaining notes are on the crystal's structure and ground state.", "Without spin–orbit coupling, a wide gap in r²SCAN of an oxide of Bi is typically within about 10% of the measured edge of absorption."]}, "run_times": {"this_property": ["Our DFT code, r²SCAN single point (20 atoms, 36 k-points): 10 s on 4 vCPUs (Intel Xeon Platinum 8488C).", "Our DFT code, HSE06 single point with band energies (20 atoms, 30 k-points, bands at 5 k-points): 3.4 min on 16 vCPUs (Intel Xeon).", "Our DFT code, r²SCAN single point with band energies (20 atoms, 80 k-points, bands at 4 k-points): 7 s on 16 vCPUs (Intel Xeon).", "Our DFT code, r²SCAN DFPT Γ-point phonons, permittivity and Born charges with their ground state (20 atoms, 36 k-points, further k-points of its own for the field's response): 37 s on 16 vCPUs (AMD EPYC).", "pydefect, finite-size charge corrections, 19 runs: 2 to 5 s each on 4 vCPUs, summing to 59 s.", "Its runs, timed or not, include those on the perfect crystal, and the semilocal search for the defect's structures."]}}